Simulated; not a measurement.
{"formula": "LiAgMgCl4", "space_group": "Imma", "property": "relaxed structure and formation energy", "method": {"name": "r²SCAN", "program": "dft", "known_error": "On oxides and halides in our tests, it missed measured formation enthalpies by 0.07 eV per atom and volumes by 1% on average. Its competing phases and elements may have used any of our builds. Put on one zero, their energies agreed within 0.13 meV per atom in nine of ten, but about one magnetic run in fifty ended in another state."}, "notes": ["A learned potential took the relaxation's first steps, and DFT finished it. No distortion of lower symmetry was looked for, except any that an order of spins or orbitals brings, so the crystal may be unstable against one.", "The hull is built from a list of measured and predicted phases of these elements, in the same method. Most of those were relaxed by a learned potential and then loosely by DFT, which in a few left the potential's cell as it was.", "In our tests the cohesive energies of 22 transition metals missed by 0.4 eV per atom on average, and a compound carries its elements' errors in proportion.", "A label such as Cl1 counts that element's sites, in the structure's order.", "The formation energy is relative to bcc Li, fcc Ag, hcp Mg and Cl₂ molecules.", "Our list of phases has no other structure of this formula, so none was compared.", "r²SCAN puts Cu's and Ag's filled d levels too high, so such a compound's gap is typically 1 to 2 eV too narrow, and can close."], "values": {"formation_energy_eV_per_atom": -1.691, "energy_above_hull_meV_per_atom": 14, "cohesive_energy_eV_per_atom": 3.31, "band_gap_eV": 3.86, "gap_is_direct": true, "least_direct_gap_eV": 3.86, "density_g_per_cm3": 3.02, "volume_Å3_per_atom": 22.03, "magnetic_order": "none", "dimensions_of_bonding": 3, "is_polar": false, "nearest_neighbours_Å": {"Mg–Cl": 2.48, "Ag–Cl": 2.52, "Li–Cl": 2.53}, "neighbours": {"Li": "6 Cl (4 at 2.53 and 2 at 2.69 Å) [LiCl₆ octahedron, angles 82 to 98°]", "Ag": "4 Cl (2 at 2.52 and 2 at 2.60 Å) [AgCl₄ tetrahedron, angles 102 to 113°]", "Mg": "6 Cl (2 at 2.48 and 4 at 2.55 Å) [MgCl₆ octahedron, angles 83 to 97°]", "Cl1": "1 Mg at 2.48 Å, 1 Ag at 2.52 Å and 2 Li at 2.53 Å", "Cl2": "2 Mg at 2.55 Å, 1 Ag at 2.60 Å and 1 Li at 2.69 Å"}, "shortest_distances_of_other_pairs_Å": {"Li–Li": 3.72, "Mg–Mg": 3.8, "Li–Mg": 3.81}, "lowest_mixture_of_other_formulas": [{"formula": "Li2MgCl4", "space_group": "Imma", "share_of_atoms": 0.5, "formation_energy_eV_per_atom": -2.116, "structure_is_from": "the Materials Project"}, {"formula": "AgCl", "space_group": "Fm-3m", "share_of_atoms": 0.286, "formation_energy_eV_per_atom": -0.642, "structure_is_from": "the Materials Project"}, {"formula": "MgCl2", "space_group": "R-3m", "share_of_atoms": 0.214, "formation_energy_eV_per_atom": -2.164, "structure_is_from": "the Materials Project"}], "energy_above_that_mixture_meV_per_atom": 14}, "structure": {"cell": {"a": 7.432, "b": 7.604, "c": 10.914}, "sites": [["Li", "4c", 0.25, 0.25, 0.25], ["Ag", "4e", 0, 0.25, 0.6459], ["Mg", "4a", 0, 0, 0], ["Cl", "8h", 0, 0.0265, 0.2261], ["Cl", "8i", 0.2281, 0.25, 0.0041]], "relaxed_in": "r²SCAN", "before_relaxation": {"source": "a calculated one from the Alexandria database", "space_group": "Imma", "cell": {"a": 7.552, "b": 7.624, "c": 11.03}, "sites": [["Li", "4c", 0.25, 0.25, 0.25], ["Ag", "4e", 0, 0.25, 0.6439], ["Mg", "4a", 0, 0, 0], ["Cl", "8h", 0, 0.0263, 0.2259], ["Cl", "8i", 0.2265, 0.25, 0.0047]]}}, "notes_on_the_results": {"notes": ["Through its 6 Cl, Li shares edges with 2 Li and 4 Mg, and corners with 6 Ag. Through its 4 Cl, Ag shares corners with 6 Li and 6 Mg. Through its 6 Cl, Mg shares edges with 4 Li and 2 Mg, and corners with 6 Ag.", "No moments survive from a start with parallel spins.", "The band gap is direct, at Γ."]}, "run_times": {"relaxation_and_ground_state": ["The learned potential PET-MAD, first guess at the structure, which DFT may not use (14 atoms): 13 s on 4 vCPUs (AMD EPYC).", "r²SCAN single point, 2 runs (14 atoms): 11 s (3×3×3 k-mesh, spin-polarised) and 18 s (5×5×5 k-mesh) on 4 vCPUs (Intel Xeon).", "r²SCAN relaxation (14 atoms, 3×3×3 k-mesh, 5 steps): 15 s on 4 vCPUs (Intel Xeon).", "r²SCAN single point with band energies (14 atoms, 3×3×3 k-mesh, bands at 63 k-points): 9 s on 16 vCPUs (Intel Xeon).", "r²SCAN single point with band energies (14 atoms, 3×3×3 k-mesh, bands at 4 k-points): 8 s on 4 vCPUs (Intel Xeon).", "Together these used 6.7 vCPU-minutes."]}}